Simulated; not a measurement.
{"formula": "PbCl2", "space_group": "Pnma", "property": "a U for most anions' p and metals' d shells, and the gap", "method": {"name": "ACBN0, starting from the crystal as relaxed in r²SCAN+rVV10", "program": "Octopus 16.4; Quantum ESPRESSO 7.5", "run_in": "PBEsol+U by ACBN0", "as_run": ["Octopus calculated a U, less its J, for each shell below, from its own orbitals and occupations by ACBN0, self-consistently in PBEsol, without spin or spin–orbit coupling and with no atom moved."], "by_quantity": ["band gap: PBEsol with ACBN0's U's"], "in_general": "ACBN0 gives most anions' p shells and most metals' filled or filling d shells a U, from their Hartree–Fock energy, self-consistently in PBEsol without spin–orbit coupling. Its orbitals aren't orthogonalised, which can change gaps by 1 eV. A magnet starts from its ground state's order, and its orbitals' states aren't searched. On 67 crystals, four magnetic, our tests missed measured gaps by 0.5 eV on average, and by up to 2.4. Octopus calculates the U's and the bands, and Quantum ESPRESSO checks the gap with the same U's. Our own scripts read the gaps from them."}, "notes": ["Octopus calculated a U, less its J, for each shell below, from its own orbitals and occupations by ACBN0, self-consistently in PBEsol, without spin or spin–orbit coupling and with no atom moved.", "The band edges were sought on the k-mesh, and at the ground state's own edges and nearest valleys."], "values": {"band_gap_by_ACBN0_in_eV": 4.96, "mean_U_of_the_most_electronegative_anion's_p_shell_by_ACBN0_in_eV": 5.8}, "structure": {"cell": {"a": 7.565, "b": 4.52, "c": 9.05}, "sites": [["Pb", "4c", 0.2382, 0.25, 0.0966], ["Cl", "4c", 0.0208, 0.25, 0.8382], ["Cl", "4c", 0.1422, 0.25, 0.4247]], "relaxed_in": "r²SCAN+rVV10", "starting_structure": "a measured one from the Crystallography Open Database"}, "notes_on_the_results": {"notes": ["Hubbard U: Pb 5d 14.66, Cl1 3p 5.87 and Cl2 3p 5.75 eV. No other shell gets one. A state counts towards a U by its share on that shell, so the U is smaller, often by half, where the shell's band mixes with another.", "Band gap: those U's give 4.96 eV (Quantum ESPRESSO, which checks it, gives 4.95 eV). It is indirect, and the least direct one is 5.17 eV. In plain PBEsol, on the same structure, the gap is 3.71 eV."]}, "run_times": {"this_calculation": ["Octopus, PBEsol ACBN0 self-consistent DFT+U ground state with a second run without U (12 atoms, 16 k-points, 28×46×54 real-space grid): 17 min on 16 vCPUs (Intel Xeon)."]}}